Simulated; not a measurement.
{"formula": "Ni2Pt3Zn4", "space_group": "C2/m", "property": "Bader charges", "method": {"name": "r²SCAN, with Bader's analysis of the density", "program": "our DFT code", "known_error": "In our tests on over 100 crystals, our DFT code's and VASP's mean charges of an element differed by 0.01 e in the median, and by about 0.3 e at most, in perchlorates, where our DFT code's match a calculation with all the electrons."}, "notes": ["Sites are numbered by element in the order of the structure's list, and are given only where an element's atoms differ by 0.05 e or more.", "A Bader charge is not an oxidation state: in a salt it's usually smaller, and in an alloy it also counts how the atoms share the space.", "Our own script averages the atoms' charges, and gives any maximum of the density on a bond between two like atoms of a non-metal or metalloid to those atoms.", "Electrons between the atoms, as in an electride, count as an atom's unless the density has a maximum there.", "The values leave out spin–orbit coupling."], "caution": "The crystal's structure or ground state is in some doubt; see the notes after the results.", "values": {"mean_charges_e": {"Ni": 0.12, "Pt": -0.77, "Zn": 0.52}, "charges_of_unlike_sites_e": {"Pt1": -0.96, "Pt2": -0.68, "Zn1": 0.55, "Zn2": 0.49}, "mean_basin_volumes_Å3": {"Ni": 11.4, "Pt": 18.2, "Zn": 10.6}}, "structure": {"cell": {"a": 8.237, "b": 3.82, "c": 7.923, "beta": 105.36}, "sites": [["Ni", "4i", 0.3334, 0, 0.7803], ["Pt", "2a", 0, 0, 0], ["Pt", "4i", 0.3305, 0, 0.4266], ["Zn", "4i", 0.0058, 0, 0.3315], ["Zn", "4i", 0.3338, 0, 0.1054]], "relaxed_in": "r²SCAN", "starting_structure": "a calculated one from the Alexandria database"}, "ground_state": {"method": "r²SCAN", "program": "our DFT code", "energy_above_hull_meV_per_atom": 88, "magnetic_order": "antiferromagnetic", "kind_of_order_is_decided_in_this_method": false}, "notes_on_the_results": {"notes": ["The remaining notes are on the crystal's structure and ground state.", "The magnetic order is undecided, since the lowest states are too close to rank with confidence. DFT often gives a metal weak moments that the real one lacks, so this one's may not be real."]}, "run_times": {"this_property": ["Our DFT code, r²SCAN single point with Bader charges (18 atoms, 392 k-points, spin-polarised): 73 s on 16 vCPUs (AMD EPYC)."]}}